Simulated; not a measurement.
{"formula": "Mn3B4", "space_group": "Immm", "property": "relaxed structure and ground state", "method": {"name": "PBE", "program": "VASP 6.6.1", "in_general": "The crystal is relaxed with density functional theory in VASP, a plane-wave PAW code, using PBE, a GGA functional, with spin. DFT starts from a learned potential's guess (PET-MAD or PET-OMat) where that lies near the starting structure, and from the starting structure too where the guess goes far. A few collinear magnetic orders are tried wherever a moment survives, and the relaxation keeps the starting symmetry unless such an order lowers it. All this is at 0 K, for perfectly ordered crystals, without zero-point energy, spin–orbit coupling, a Hubbard U or long-range dispersion forces. VASP gives the energies, forces and stresses, and our own optimiser moves the atoms and the cell, with the stress corrected for the finite cutoff."}, "values": {"volume_Å3_per_atom": 7.96, "density_g_per_cm3": 6.2, "formation_energy_eV_per_atom": -0.401, "band_gap_eV": 0.0, "magnetic_order": "ferrimagnetic", "net_spin_moment_μB_per_formula_unit": 2.11, "largest_atomic_spin_moment_μB": 1.66}, "structure": {"cell": {"a": 2.952, "b": 2.983, "c": 12.654}, "sites": [["Mn", "2a", 0, 0, 0], ["Mn", "4j", 0.5, 0, 0.185], ["B", "4i", 0, 0, 0.4327], ["B", "4j", 0.5, 0, 0.3562]], "relaxed_in": "PBE", "starting_structure": "a measured one from the Crystallography Open Database", "before_relaxation": {"space_group": "Immm", "cell": {"a": 2.96, "b": 3.032, "c": 12.86}, "sites": [["Mn", "2a", 0, 0, 0], ["Mn", "4j", 0.5, 0, 0.186], ["B", "4i", 0, 0, 0.443], ["B", "4j", 0.5, 0, 0.371]]}}, "measured": ["Measured at an unlisted temperature: a = 2.960 Å, b = 3.032 Å and c = 12.860 Å (Acta Chemica Scandinavica, 1950; COD 1511484). The relaxed volume is 3.5% smaller. Only the cell is compared, since that entry's coordinates are uncertain."], "notes_on_the_results": {"notes": ["Relaxed Mn₃B₄: space group Immm, 7 atoms in the primitive cell, 7.96 Å³ per atom, 6.20 g/cm³", "Neighbours: Mn1 has 12 B (8 at 2.26 and 4 at 2.35 Å) and 8 Mn (4 at 2.77, 2 at 2.95 and 2 at 2.98 Å). Mn2 has 7 B (2 at 2.11, 4 at 2.16 and 1 at 2.17 Å) and 10 Mn at 2.67 to 2.98 Å. B1 has 3 B (1 at 1.70 and 2 at 1.77 Å) and 6 Mn (2 at 2.11 and 4 at 2.26 Å). B2 has 2 B at 1.77 Å (113° apart) and 7 Mn (4 at 2.16, 1 at 2.17 and 2 at 2.35 Å).", "DFT ends in this structure both from the starting structure and from a learned potential's guess.", "Formation energy: −0.401 eV per atom, from α-Mn (space group I-43m, taken as ferrimagnetic, unlike the real metal) and α-rhombohedral B (space group R-3m).", "Magnetism: ferrimagnetic, with a net moment of 2.11 μB per formula unit (μ₀M = 0.441 T). Spins are parallel out to 2.67 Å, and opposed in all of the Mn1–Mn2 pairs at 2.77 Å and in none of the Mn1–Mn1 pairs at 2.95 Å. The moments within atomic spheres, whose radii are about 0.4 of each atom's shortest bond and so grow with it, are Mn1 −1.36, Mn2 1.66, B2 −0.03 μB.", "This is the lowest state found from 18 collinear starts. On the structure relaxed from parallel spins, rougher runs with fewer k-points give the states these energies in meV per Mn, by the share of pairs that are opposed: this order (none of Mn2–Mn2 at 2.65 Å and all of Mn1–Mn2 at 2.80 Å), −12.2; none of Mn2–Mn2 at 2.65 Å and half of Mn1–Mn2 at 2.80 Å, −3.5; parallel, 0; all of Mn2–Mn2 at 2.65 Å and all of Mn1–Mn2 at 2.80 Å, +70. With each relaxed and with the full k-points, this state lies 16.2 meV per Mn below parallel spins. The list leaves out further states, from +77 up.", "Band gap (PBE): none, so it is a metal. The density of states at the Fermi level, averaged over about 0.1 eV, is 0.37 per eV per atom. Its spin polarisation is 18%, in favour of the minority spin."]}, "run_times": {"this_calculation": ["VASP, PBE single point, 27 runs: from 13 s (7 atoms, 432 k-points, light settings) to 2.7 min (14 atoms, 400 k-points, spin-polarised) on 16 vCPUs, summing to 30 min.", "The learned potential PET-OMat, finite-difference Hessian to precondition DFT's relaxation, 9 runs: from 10 s to 15 s (both of those: 7 atoms) on 4 vCPUs (AMD EPYC), summing to 1.9 min.", "VASP, PBE relaxation, 9 runs: from 70 s (7 atoms, 384 k-points, spin-polarised, 3 steps) to 5.7 min (14 atoms, 200 k-points, spin-polarised, 4 steps) on 16 vCPUs, summing to 25 min.", "VASP, PBE single point with band energies (7 atoms, 800 k-points, bands at 327 k-points, spin-polarised): 94 s on 16 vCPUs (AMD EPYC).", "Together these used 15 vCPU-hours."]}}